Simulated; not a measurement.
{"material": "P2₁3 CoSi(110) on P6₃/mmc Ti₃Al(10-10)", "family": "joints between two conductors", "design": {"substrate": "Ti3Al", "film": "CoSi", "fit": 1}, "method": "One abrupt interface between two stoichiometric slabs in vacuum, at 0 K, with the film strained to the substrate. Indices are on the axes of each space group's standard setting. Each crystal was relaxed beforehand in r²SCAN+rVV10 in VASP. The learned potential PET-MAD ranked its faces and endings, and with D3 chose the arrangement, and but for magnetic metals and some other magnets set the film's thinning and inner displacements and each slab's far face, which DFT holds as they are. r²SCAN+rVV10 in our DFT code (PAW, 480 eV, dipole correction) relaxed up to 6 Å on each side of the interface, and the same atoms of each slab alone, for up to three pairs of endings. The values are those of the pair with the highest work of separation less the cost of its two cuts, which is the potential's less what the bare slabs gain in DFT.", "check_against_measurements": {"summary": "The works were compared with published values for 30 pairs. The 6 pairs of solid elements, whose values rest on estimated surface energies, were 0.27 J/m² off (root mean square), but the 24 of a metal on a carbide, nitride or boride, mostly measured as liquid drops and then raised by 28% (the median by which the solid metals' calculated surface energies exceed their liquids' measured surface tensions), were 1.3 J/m² too high on average, and their differences hardly beat predicting none (1.15 against 1.26 J/m²). The work functions of 41 faces, nearly all of elements, were 0.31 eV off, and 0.11 eV too low on average. Works between other compounds, and the distance, are unchecked. About a fifth of the library was added after this comparison: most of its magnets, ordered alloys and semimetals, every crystal of over 24 atoms, and those with Pr, Nd or a noble gas.", "properties": {"work of separation": {"bar": "missed, with an error in a change of 1.18 J/m², against a bar of 0.45 and 1.44 for predicting no change", "least_change_taken_as_resolved": "1.45 J/m²"}, "contact potential": {"bar": "missed, with an error in a change of 0.41 eV, against a bar of 0.30 and 0.82 for predicting no change", "least_change_taken_as_resolved": "0.45 eV"}}}, "warnings": ["Nothing tests how far the two crystals would react in time, or whether this interface could be grown. Other faces, endings or oxygen contents can give very different values."], "caution": "Some of these results are doubtful; see the notes after them.", "substrate": {"formula": "Ti3Al", "space_group": "P6_3/mmc", "lattice_lengths_A": [5.74, 5.74, 4.624], "face": "(10-10)", "cells_in_the_ending": 1, "outer_planes_before_relaxing": "Ti₂, TiAl at 0.8 Å, TiAl at 2.5 Å", "on_the_relaxed_bare_face": "each element's outermost atom lies at a depth of 0.0 Å for Ti and 0.6 Å for Al", "bare_work_function_eV": 3.55}, "film": {"formula": "CoSi", "space_group": "P2_13", "lattice_lengths_A": [4.376, 4.376, 4.376], "face": "(110)", "cells_in_the_ending": 1, "outer_planes_before_relaxing": "Si, CoSi at 0.6 Å, Co₂ at 1.4 Å, CoSi at 2.1 Å", "on_the_relaxed_bare_face": "each element's outermost atom lies at a depth of 0.0 Å for Si and 0.6 Å for Co", "note": "The lattice lengths are the unstrained crystal's, and the bare levels the strained film's.", "bare_work_function_eV": 5.07}, "fit": "4 cells of CoSi(110) on 4 of Ti₃Al(10-10), with [1-11] along [1-213], in 106.2 Å² and 224 atoms; the film is strained by +2.0% and −3.9% in the plane and +0.9% along its normal", "values": {"work_of_separation_J_per_m2": 3.98, "shortest_distance_across_A": 2.36, "contact_potential_eV": 1.52}, "standard_errors": {}, "definitions": {"work_of_separation_J_per_m2": "The energy to part the interface into two relaxed slabs, with the film still strained.", "shortest_distance_across_A": "The shortest distance between an atom of the substrate and one of the film.", "contact_potential_eV": "The film's work function less the substrate's, on the bare faces that join."}, "search": ["the learned potential PET-MAD, with D3's dispersion, relaxed 32 placings of 2 pairs of endings, and has a work of separation of 4.33 J/m² for this one", "Ti₃Al ends, before relaxing and in one cell of its face, in Ti₂, TiAl at 0.8 Å, TiAl at 2.5 Å", "CoSi ends, before relaxing and in one cell of its face, in Si, CoSi at 0.6 Å, Co₂ at 1.4 Å, CoSi at 2.1 Å", "CoSi is chiral, and the search may have laid it in either hand"], "other_endings": ["in the same DFT with Ti₃Al ending in TiAl, Ti₂ at 0.8 Å, Ti₂ at 2.5 Å, which ranks 0.15 J/m² behind: contact potential +0.85 eV and work of separation 3.75 J/m², with a bare work function of 4.22 eV for Ti₃Al and Si–Ti nearest across (its joined cell's furthest atom, of Si, moved 1.95 Å; less sure, for a rearranged joined cell)"], "bonding": "shortest distance across 2.36 Å (Co–Ti, the film's atom first); contacts within 1.17 times their covalent radii and 0.7 Å of both atoms' shortest: Co–Ti 18.8 per nm² at 2.36–3.30 Å, Si–Ti 23.5 per nm² at 2.36–3.02 Å, Si–Al 2.8 per nm² at 2.53–2.59 Å, Co–Al 1.9 per nm² at 2.62–2.72 Å", "structure": {"cell_A": [[4.624, 5.74, 0.0], [-9.248, 11.481, 0.0], [0.0, 0.0, 40.32]], "symbols": "Ti Ti Al Ti Ti Al Ti Ti Ti Ti Al Ti Ti Al Ti Ti Ti Ti Al Ti Ti Al Ti Ti Ti Ti Al Ti Ti Al Ti Ti Ti Ti Al Ti Ti Al Ti Ti Ti Ti Al Ti Ti Al Ti Ti Ti Ti Al Ti Ti Al Ti Ti Ti Ti Al Ti Ti Al Ti Ti Ti Ti Al Ti Ti Al Ti Ti Ti Ti Al Ti Ti Al Ti Ti Ti Ti Al Ti Ti Al Ti Ti Ti Ti Al Ti Ti Al Ti Ti Si Co Si Co Co Co Si Si Si Co Si Co Co Co Si Si Si Co Si Co Co Co Si Si Si Co Si Co Co Co Si Si Si Co Si Co Co Co Si Si Si Co Si Co Co Co Si Si Si Co Si Co Co Co Si Si Si Co Si Co Co Co Si Si Si Co Si Co Co Co Si Si Si Co Si Co Co Co Si Si Si Co Si Co Co Co Si Si Si Co Si Co Co Co Si Si Si Co Si Co Co Co Si Si Si Co Si Co Co Co Si Si Si Co Si Co Co Co Si Si Si Co Si Co Co Co Si Si", "substrate_atoms": 96, "positions_from_the_learned_potential_A": [[-1.16, 7.11, 7.01], [-1.16, 10.12, 7.01], [-3.47, 8.61, 7.67], [-3.47, 5.74, 7.79], [-1.16, 8.61, 9.31], [-1.16, 11.48, 9.4], [-3.47, 7.15, 10.17], [-3.47, 10.07, 10.17], [-1.16, 10.08, 11.86], [-1.16, 7.15, 11.86], [-3.47, 5.74, 12.68], [-3.47, 8.61, 12.71], [-1.16, 11.48, 14.3], [-1.16, 8.61, 14.33], [-3.47, 10.02, 15.14], [-3.47, 7.21, 15.14], [-1.14, 7.12, 16.66], [-1.13, 10.02, 16.73], [-3.48, 8.57, 17.57], [-3.44, 5.76, 17.56], [-1.05, 8.53, 18.82], [-1.05, 11.46, 19.09], [-3.13, 7.27, 20.15], [-3.33, 10.04, 19.86], [-1.16, 12.85, 7.01], [-5.78, 10.12, 7.01], [-3.47, 14.35, 7.67], [-3.47, 11.48, 7.79], [-5.78, 8.61, 9.31], [-5.78, 11.48, 9.4], [-3.47, 12.89, 10.17], [-8.09, 10.07, 10.17], [-5.78, 10.08, 11.86], [-1.16, 12.89, 11.86], [-3.47, 11.48, 12.68], [-3.47, 14.35, 12.71], [-5.78, 11.48, 14.3], [-5.78, 8.61, 14.33], [-3.47, 15.76, 15.14], [-3.47, 12.95, 15.14], [-5.79, 7.23, 16.77], [-5.79, 10.03, 16.86], [-3.46, 14.32, 17.7], [-3.46, 11.49, 17.66], [-5.7, 8.58, 19.28], [-5.76, 11.48, 19.33], [-3.27, 12.82, 20.17], [-7.99, 9.95, 20.24], [-5.78, 12.85, 7.01], [3.46, 4.38, 7.01], [1.15, 2.87, 7.67], [-8.09, 11.48, 7.79], [-5.78, 14.35, 9.31], [3.46, 5.74, 9.4], [-8.09, 12.89, 10.17], [1.15, 4.33, 10.17], [3.47, 4.34, 11.86], [-5.78, 12.89, 11.86], [-8.09, 11.48, 12.68], [1.16, 2.87, 12.71], [3.47, 5.74, 14.3], [-5.78, 14.35, 14.33], [1.16, 4.28, 15.14], [1.16, 1.46, 15.14], [-5.82, 12.93, 16.87], [-5.8, 15.7, 16.91], [1.12, 2.86, 17.81], [-8.15, 11.43, 17.84], [-5.72, 14.22, 19.35], [3.28, 5.54, 19.61], [1.04, 1.29, 20.24], [0.46, 4.2, 20.54], [3.46, 7.11, 7.01], [-1.16, 4.38, 7.01], [1.15, 8.61, 7.67], [1.15, 5.74, 7.79], [-1.16, 2.87, 9.31], [-1.16, 5.74, 9.4], [1.15, 7.15, 10.17], [-3.47, 4.33, 10.17], [-1.16, 4.34, 11.86], [3.47, 7.15, 11.86], [1.16, 5.74, 12.68], [1.16, 8.61, 12.71], [-1.16, 5.74, 14.3], [-1.16, 2.87, 14.33], [1.16, 10.02, 15.14], [1.16, 7.21, 15.14], [3.5, 7.09, 16.87], [-1.13, 4.17, 16.88], [1.24, 8.54, 17.54], [1.15, 5.75, 17.84], [-1.32, 2.57, 19.33], [-1.17, 5.74, 19.13], [0.79, 7.1, 20.96], [-3.43, 4.33, 19.86], [-2.25, 13.28, 33.31], [-1.02, 6.7, 32.74], [-3.12, 7.49, 32.77], [-4.13, 9.49, 32.11], [-5.11, 7.01, 31.9], [-1.82, 8.77, 31.17], [-6.18, 9.09, 31.38], [-1.82, 6.42, 30.65], [-3.89, 8.22, 30.29], [-3.91, 5.96, 29.68], [-1.36, 12.57, 29.71], [-2.46, 14.52, 29.05], [-2.2, 7.72, 28.79], [-4.72, 8.05, 28.15], [-3.33, 9.8, 28.15], [-0.1, 11.45, 27.57], [-2.14, 13.25, 27.18], [-1.01, 6.68, 26.6], [-3.1, 7.55, 26.61], [-4.21, 9.51, 25.97], [-5.1, 7.01, 25.73], [-1.82, 8.75, 25.08], [-6.24, 9.09, 25.04], [-1.8, 6.37, 24.47], [-3.88, 8.18, 24.14], [-3.92, 5.97, 23.6], [-1.41, 12.62, 23.44], [-2.5, 14.56, 22.76], [-2.18, 7.64, 22.66], [-4.71, 8.06, 21.98], [-3.29, 9.72, 22.27], [-0.16, 11.54, 21.5], [-8.03, 11.85, 33.31], [-2.18, 11.01, 32.74], [-4.27, 11.8, 32.77], [-5.29, 13.8, 32.11], [-6.26, 11.32, 31.9], [-2.97, 13.07, 31.17], [-7.33, 13.4, 31.38], [-2.97, 10.73, 30.65], [-5.05, 12.52, 30.29], [-5.07, 10.27, 29.68], [-7.14, 11.14, 29.71], [1.0, 1.61, 29.05], [-3.36, 12.02, 28.79], [-5.87, 12.36, 28.15], [-4.48, 14.1, 28.15], [-5.88, 10.01, 27.57], [-7.92, 11.81, 27.18], [-2.18, 10.99, 26.61], [-4.27, 11.87, 26.6], [-5.36, 13.82, 25.95], [-6.25, 11.31, 25.7], [-3.0, 13.1, 25.04], [-7.38, 13.38, 25.05], [-3.0, 10.78, 24.52], [-5.06, 12.55, 24.04], [-5.11, 10.29, 23.56], [-7.2, 11.16, 23.32], [0.97, 1.66, 22.82], [-3.39, 11.98, 22.6], [-5.91, 12.35, 21.8], [-4.53, 14.12, 21.93], [-5.68, 10.05, 21.39], [0.07, 4.67, 33.31], [-3.33, 15.31, 32.74], [-5.43, 16.1, 32.77], [2.8, 6.62, 32.11], [1.83, 4.14, 31.9], [-8.75, 11.64, 31.17], [0.76, 6.22, 31.38], [-4.13, 15.03, 30.65], [3.04, 5.35, 30.29], [-6.22, 14.57, 29.68], [0.96, 3.96, 29.71], [-0.15, 5.91, 29.05], [-4.51, 16.33, 28.79], [2.22, 5.18, 28.15], [3.61, 6.93, 28.15], [2.21, 2.84, 27.57], [0.17, 4.64, 27.18], [-3.33, 15.3, 26.58], [-5.41, 16.17, 26.59], [2.73, 6.64, 25.96], [1.85, 4.13, 25.72], [-8.76, 11.65, 25.03], [0.73, 6.2, 25.04], [-4.11, 15.08, 24.42], [3.06, 5.39, 24.08], [-6.19, 14.6, 23.6], [0.9, 3.94, 23.44], [-0.12, 5.87, 22.88], [-4.57, 16.37, 22.51], [2.18, 5.2, 22.0], [3.53, 7.01, 21.74], [2.34, 2.97, 21.55], [-1.09, 8.98, 33.31], [0.14, 2.4, 32.74], [-1.96, 3.19, 32.77], [-2.98, 5.19, 32.11], [0.67, 8.45, 31.9], [-0.66, 4.46, 31.17], [-0.4, 10.53, 31.38], [-0.66, 2.12, 30.65], [-2.74, 3.91, 30.29], [1.87, 7.4, 29.68], [-0.2, 8.26, 29.71], [-1.31, 10.22, 29.05], [-1.04, 3.41, 28.79], [1.06, 9.49, 28.15], [-2.17, 5.49, 28.15], [1.06, 7.14, 27.57], [-0.99, 8.94, 27.18], [0.14, 2.38, 26.59], [-1.94, 3.23, 26.61], [-3.04, 5.19, 25.99], [0.7, 8.42, 25.72], [-0.66, 4.43, 25.07], [-0.43, 10.51, 25.11], [-0.68, 2.12, 24.41], [-2.69, 3.91, 24.12], [1.88, 7.38, 23.46], [-0.2, 8.19, 23.5], [-1.31, 10.28, 23.0], [-1.11, 3.41, 22.52], [0.99, 9.55, 22.13], [-1.98, 5.48, 21.71], [-1.08, 9.03, 21.14]], "relaxed_positions_A": [[-1.16, 7.11, 7.01], [-1.16, 10.12, 7.01], [-3.47, 8.61, 7.67], [-3.47, 5.74, 7.79], [-1.16, 8.61, 9.31], [-1.16, 11.48, 9.4], [-3.47, 7.15, 10.17], [-3.47, 10.07, 10.17], [-1.16, 10.08, 11.86], [-1.16, 7.15, 11.86], [-3.47, 5.74, 12.68], [-3.47, 8.61, 12.71], [-1.16, 11.48, 14.3], [-1.16, 8.61, 14.33], [-3.47, 10.02, 15.14], [-3.47, 7.21, 15.14], [-1.15, 7.18, 16.69], [-1.12, 10.05, 16.74], [-3.47, 8.61, 17.59], [-3.42, 5.78, 17.55], [-1.04, 8.56, 18.85], [-1.03, 11.51, 19.1], [-3.12, 7.28, 20.2], [-3.29, 10.11, 19.92], [-1.16, 12.85, 7.01], [-5.78, 10.12, 7.01], [-3.47, 14.35, 7.67], [-3.47, 11.48, 7.79], [-5.78, 8.61, 9.31], [-5.78, 11.48, 9.4], [-3.47, 12.89, 10.17], [-8.09, 10.07, 10.17], [-5.78, 10.08, 11.86], [-1.16, 12.89, 11.86], [-3.47, 11.48, 12.68], [-3.47, 14.35, 12.71], [-5.78, 11.48, 14.3], [-5.78, 8.61, 14.33], [-3.47, 15.76, 15.14], [-3.47, 12.95, 15.14], [-5.79, 7.26, 16.79], [-5.78, 10.05, 16.85], [-3.45, 14.34, 17.73], [-3.48, 11.51, 17.7], [-5.69, 8.67, 19.27], [-5.76, 11.51, 19.36], [-3.22, 12.86, 20.21], [-8.01, 10.0, 20.3], [-5.78, 12.85, 7.01], [3.46, 4.38, 7.01], [1.15, 2.87, 7.67], [-8.09, 11.48, 7.79], [-5.78, 14.35, 9.31], [3.46, 5.74, 9.4], [-8.09, 12.89, 10.17], [1.15, 4.33, 10.17], [3.47, 4.34, 11.86], [-5.78, 12.89, 11.86], [-8.09, 11.48, 12.68], [1.16, 2.87, 12.71], [3.47, 5.74, 14.3], [-5.78, 14.35, 14.33], [1.16, 4.28, 15.14], [1.16, 1.46, 15.14], [-5.84, 12.96, 16.88], [-5.8, 15.71, 16.89], [1.12, 2.9, 17.84], [-8.15, 11.43, 17.86], [-5.72, 14.27, 19.37], [3.28, 5.58, 19.59], [1.02, 1.33, 20.24], [0.48, 4.2, 20.55], [3.46, 7.11, 7.01], [-1.16, 4.38, 7.01], [1.15, 8.61, 7.67], [1.15, 5.74, 7.79], [-1.16, 2.87, 9.31], [-1.16, 5.74, 9.4], [1.15, 7.15, 10.17], [-3.47, 4.33, 10.17], [-1.16, 4.34, 11.86], [3.47, 7.15, 11.86], [1.16, 5.74, 12.68], [1.16, 8.61, 12.71], [-1.16, 5.74, 14.3], [-1.16, 2.87, 14.33], [1.16, 10.02, 15.14], [1.16, 7.21, 15.14], [3.5, 7.14, 16.85], [-1.13, 4.21, 16.88], [1.24, 8.58, 17.52], [1.16, 5.84, 17.84], [-1.33, 2.57, 19.32], [-1.17, 5.76, 19.15], [0.78, 7.07, 21.01], [-3.42, 4.35, 19.85], [-2.26, 13.24, 33.38], [-1.03, 6.67, 32.81], [-3.13, 7.46, 32.84], [-4.14, 9.45, 32.18], [-5.12, 6.98, 31.97], [-1.83, 8.73, 31.24], [-6.19, 9.06, 31.45], [-1.83, 6.38, 30.72], [-3.91, 8.18, 30.36], [-3.92, 5.92, 29.75], [-1.37, 12.53, 29.78], [-2.48, 14.48, 29.12], [-2.21, 7.68, 28.86], [-4.73, 8.02, 28.22], [-3.34, 9.76, 28.22], [-0.11, 11.41, 27.64], [-2.16, 13.21, 27.25], [-1.02, 6.64, 26.65], [-3.12, 7.5, 26.67], [-4.23, 9.47, 26.04], [-5.13, 6.97, 25.77], [-1.84, 8.72, 25.11], [-6.25, 9.05, 25.1], [-1.83, 6.33, 24.53], [-3.9, 8.14, 24.19], [-3.94, 5.92, 23.62], [-1.44, 12.59, 23.48], [-2.51, 14.55, 22.79], [-2.21, 7.55, 22.7], [-4.74, 8.02, 21.99], [-3.28, 9.64, 22.3], [-0.17, 11.5, 21.51], [-8.04, 11.81, 33.38], [-2.19, 10.97, 32.81], [-4.29, 11.76, 32.84], [-5.3, 13.76, 32.18], [-6.28, 11.28, 31.97], [-2.99, 13.04, 31.24], [-7.35, 13.36, 31.45], [-2.99, 10.69, 30.72], [-5.06, 12.49, 30.36], [-5.08, 10.23, 29.75], [-7.15, 11.1, 29.78], [0.99, 1.57, 29.12], [-3.37, 11.99, 28.86], [-5.89, 12.32, 28.22], [-4.5, 14.07, 28.22], [-5.89, 9.98, 27.64], [-7.94, 11.78, 27.25], [-2.19, 10.95, 26.67], [-4.29, 11.83, 26.66], [-5.37, 13.78, 26.02], [-6.27, 11.27, 25.74], [-3.02, 13.06, 25.08], [-7.39, 13.34, 25.11], [-3.01, 10.74, 24.57], [-5.06, 12.49, 24.09], [-5.1, 10.23, 23.6], [-7.21, 11.14, 23.36], [0.95, 1.63, 22.83], [-3.4, 11.91, 22.59], [-5.92, 12.34, 21.85], [-4.52, 14.08, 21.98], [-5.68, 10.04, 21.41], [0.05, 4.63, 33.38], [-3.34, 15.28, 32.81], [-5.44, 16.07, 32.84], [2.79, 6.58, 32.18], [1.82, 4.11, 31.97], [-8.77, 11.6, 31.24], [0.74, 6.19, 31.45], [-4.14, 14.99, 30.72], [3.03, 5.31, 30.36], [-6.24, 14.54, 29.75], [0.94, 3.92, 29.78], [-0.17, 5.87, 29.12], [-4.53, 16.29, 28.86], [2.2, 5.15, 28.22], [3.59, 6.89, 28.22], [2.2, 2.8, 27.64], [0.16, 4.6, 27.25], [-3.35, 15.26, 26.63], [-5.43, 16.13, 26.64], [2.72, 6.6, 26.02], [1.83, 4.09, 25.75], [-8.77, 11.62, 25.07], [0.72, 6.15, 25.09], [-4.13, 15.05, 24.47], [3.05, 5.34, 24.13], [-6.19, 14.53, 23.64], [0.89, 3.9, 23.49], [-0.13, 5.84, 22.88], [-4.57, 16.3, 22.53], [2.16, 5.18, 22.05], [3.54, 6.96, 21.77], [2.35, 2.95, 21.59], [-1.1, 8.94, 33.38], [0.12, 2.36, 32.81], [-1.97, 3.15, 32.84], [-2.99, 5.15, 32.18], [0.66, 8.41, 31.97], [-0.67, 4.43, 31.24], [-0.41, 10.49, 31.45], [-0.68, 2.08, 30.72], [-2.75, 3.87, 30.36], [1.86, 7.36, 29.75], [-0.21, 8.23, 29.78], [-1.32, 10.18, 29.12], [-1.06, 3.37, 28.86], [1.05, 9.45, 28.22], [-2.19, 5.46, 28.22], [1.04, 7.11, 27.64], [-1.0, 8.91, 27.25], [0.13, 2.33, 26.64], [-1.96, 3.19, 26.66], [-3.06, 5.14, 26.05], [0.68, 8.37, 25.76], [-0.68, 4.39, 25.1], [-0.45, 10.47, 25.16], [-0.7, 2.09, 24.46], [-2.72, 3.87, 24.14], [1.86, 7.33, 23.48], [-0.22, 8.16, 23.55], [-1.31, 10.24, 23.01], [-1.12, 3.36, 22.52], [0.97, 9.48, 22.11], [-2.02, 5.43, 21.75], [-1.1, 8.96, 21.17]], "largest_force_eV_per_A": 0.031}, "notes_on_the_results": {"warnings": ["The joined cell has rearranged, moving an atom of Si in CoSi by 2.8 Å, and another search could end elsewhere."]}, "run_times": ["structure search with the learned potential PET-MAD and D3 (224 atoms): 608 s on 16 vCPUs (AMD EPYC).", "r²SCAN+rVV10 relaxation of a slab in our DFT code, 5 runs (96 to 224 atoms): 254 to 1,978 s each on 16 vCPUs (Intel Xeon).", "r²SCAN+rVV10 single point of a slab in our DFT code, 2 runs (224 atoms): 243 to 335 s each on 60 vCPUs (AMD EPYC).", "r²SCAN+rVV10 single point of a slab in our DFT code, 3 runs (96 to 128 atoms): 197 to 343 s each on 16 vCPUs (Intel Xeon)."]}